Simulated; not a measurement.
{"formula": "SrSe", "space_group": "Fm-3m", "property": "the optical frequencies, with the atoms that move in each", "method": {"name": "lattice dynamics at Γ, starting from the crystal as relaxed in r²SCANh", "program": "our DFT code", "run_in": "r²SCANh", "as_run": ["Our DFT code calculated the vibrations at Γ by perturbation theory in r²SCANh, for the relaxed crystal."], "in_general": "The harmonic frequencies at the zone centre of the primitive cell are calculated in the ground state's own method and magnetic order, for a metal or an insulator. They leave out the longitudinal shift, anharmonicity and the rest of the zone, so they can't show that a crystal is stable. Against 15 or more crystals' measurements, r²SCAN's and HSE06's highest frequency was typically 2 or 3% off, more if soft. Our DFT code gives the force constants, or VASP the forces on displaced atoms, from which our own scripts take them. The scripts impose the crystal's symmetry and the acoustic sum rule, and find the modes."}, "notes": ["Our DFT code calculated the vibrations at Γ by perturbation theory in r²SCANh, for the relaxed crystal."], "structure": {"cell": {"a": 6.268}, "sites": [["Sr", "4a", 0, 0, 0], ["Se", "4b", 0.5, 0.5, 0.5]], "relaxed_in": "r²SCANh", "starting_structure": "a measured one from the Crystallography Open Database"}, "values": {"lowest_optical_vibration_at_Γ_in_cm⁻¹": 137, "highest_vibration_at_Γ_without_the_longitudinal_shift_in_cm⁻¹": 137}, "notes_on_the_results": {"notes": ["Optical vibrations at Γ in cm⁻¹: 137 (×3). Its kinetic energy is 53% Se and 47% Sr. In a polar crystal these are the transverse frequencies.", "Each element's frequency in cm⁻¹, if one of its atoms moved in every primitive cell, all in step, with the other atoms held, as a root mean square over sites and directions: Sr 94 and Se 99. The root mean square of all the frequencies at Γ, with the three acoustic ones as zero, is 97 cm⁻¹."]}, "run_times": {"this_calculation": ["Our DFT code, r²SCANh DFPT Γ-point phonons with their ground state (2 atoms, 5×5×5 k-mesh): 2.0 min on 16 vCPUs (Intel Xeon)."]}}